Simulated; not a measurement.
{"formula": "Ag2BeSnSe4", "space_group": "I-4", "property": "point defect", "of": {"defect": "Nd on Ag's site", "site": ["Ag", "2c", 0, 0.5, 0.25]}, "method": {"name": "r²SCAN+rVV10 supercell at one k-point, searched from several starting structures in PBEsol, corrected for its size, and set against HSE06's band edges, with the 4f electrons of Nd held in the core, as many as Nd³⁺ has", "program": "VASP 6.6.1, with our DFT code for the band edges and the permittivity, and pydefect 0.10.1 for the correction", "known_error": "This sort of defect wasn't checked systematically, but donors' levels deeper than 0.1 eV were 0.4 eV from measured ones on average, and anion vacancies' 0.6 eV; any level at which the 4f shell of Nd gains or loses an electron is missing, and so is any charge that needs one; formation energies were 0.5 eV off for Schottky and Frenkel pairs, nearly all in halides, and a like calculation of neutral oxygen vacancies was 0.8 eV off."}, "notes": ["Charges from +2 to 0 were calculated, in a supercell of 48 atoms whose images lie 10.9 Å apart. There, at one mean-value k-point, away from Γ, VASP relaxed eleven defect structures with PBEsol, and then, with r²SCAN+rVV10, the best at each charge that the defect held. A relaxation stops, often at its first step in the second functional, once it is predicted to gain under 4 meV more in the first or 8 meV in the second, and that gain is counted. One that runs out of steps may have up to 50 meV left. The size correction (after Kumagai and Oba) uses a static permittivity of 10.9 to 11.1 by axis. Of two sites it is on the one that is lowest at a charge of +2, by 0.04 eV in PBEsol. Its other charges were started only there, and on another site its levels may differ.", "The remaining notes are on the crystal's structure and ground state.", "r²SCAN+rVV10 puts Cu's and Ag's filled d levels too high, so such a compound's gap is typically 0.6 to 1.1 eV too narrow, and can close."], "caution": "Some of these results are doubtful; see the notes after them.", "structure": {"cell": {"a": 5.965, "c": 10.844}, "sites": [["Ag", "2a", 0, 0, 0], ["Ag", "2c", 0, 0.5, 0.25], ["Be", "2b", 0, 0, 0.5], ["Sn", "2d", 0, 0.5, 0.75], ["Se", "8g", 0.2159, 0.227, 0.6127]], "relaxed_in": "r²SCAN+rVV10", "starting_structure": "a calculated one from the Alexandria database"}, "values": {"host_band_gap_eV": 1.43, "stable_charges": [2, 1, 0], "further_charges_may_be_stable": true, "transition_levels": [{"charges": "+2/+1", "above_valence_band_eV": 1.03, "below_conduction_band_eV": 0.41}, {"charges": "+1/0", "above_valence_band_eV": 1.05, "below_conduction_band_eV": 0.38}], "formation_energy_with_fermi_level_at_valence_band_top_eV": {"+2": 0.98, "+1": 2.01, "0": 3.06}, "formation_energy_with_fermi_level_in_mid_gap_eV": 2.42, "growth_for_these_energies": {"favours_the_defect": "most", "chemical_potentials_from_elements_at_0_K_eV": {"Nd": -5.38, "Ag": -0.1}, "in_equilibrium_with": ["the phases into which the crystal would decompose, in its place", "solid BeSe from the Materials Project", "solid Ag₈SnSe₆ from the Materials Project", "solid Nd₁₀Se₁₉ from the Materials Project", "solid AgSnSe₂ from the Materials Project"]}, "unpaired_electrons_outside_4f_shells": {"+2": 0, "+1": 1, "0": 0}, "capture_of_a_carrier": {"charge_before": 1, "captures": "hole", "zero_phonon_line_eV": 1.03, "relaxation_energy_eV": 0.37, "mean_phonon_energy_meV": 22, "huang_rhys_factor": null, "classical_barrier_to_nonradiative_capture_eV": 0.29, "emission_peak_if_radiative_eV": 0.66, "emission_width_at_300_K_eV": 0.34}}, "ground_state": {"method": "r²SCAN+rVV10", "program": "our DFT code", "energy_above_hull_meV_per_atom": 15, "magnetic_order": "none"}, "notes_on_the_results": {"notes": ["Aligned by the mean electrostatic potential, HSE06's valence-band top lies 0.36 eV below r²SCAN+rVV10's, and its conduction-band bottom 0.22 eV above r²SCAN+rVV10's, whose gap is 0.85 eV with the supercell's settings. These values leave out spin–orbit coupling, which narrows the ground state's gap by 0.04 eV. Unless it is said below, a deep level stays put while those edges move, so its depth changes by that edge's shift.", "At a charge of +2, it has 4 Se at 2.81 Å, where Ag had 4 Se at 2.63 Å. At a charge of +1, with one unpaired electron and 73% of the atoms' spin on one Sn and three Se, it has 6 Se at 2.83 to 3.35 Å and 1 Be at 3.27 Å, where Ag had 4 Se at 2.63 Å, and lies 1.1 Å off the site. At a charge of 0, it has 6 Se at 2.75 to 3.29 Å and 1 Be at 3.19 Å, where Ag had 4 Se at 2.63 Å, and lies 1.2 Å off the site, and one Sn atom has moved 0.8 Å off its site.", "These energies put the crystal 15 meV per atom above its competing phases of other formulas, which is within the functional's error, so it is taken as level with them, which narrows the chemical potentials' range or fixes them.", "At a charge of +1 the defect can capture a hole from the valence-band top, which frees 1.03 eV. The atoms then move, by 20.3 amu^½ Å in mass-weighted distance, and give 0.37 eV to phonons, so the emission peaks at 0.66 eV. By the forces that set off that motion, the phonons' mean energy is 22 meV, and so the Huang–Rhys factor is 17. That makes the band 0.21 eV wide at half its height in the cold, and 0.34 eV at 300 K. The two states' parabolas cross 0.29 eV up, which is the classical barrier to capture without light. Any error in HSE06's gap passes into these energies. Stiff modes rule the phonons' mean energy, and far softer ones the atoms' motion, so that Huang–Rhys factor can't be trusted. This isn't the light of a transition within Nd's own d or f shells, which wasn't calculated. In our tests in GaN, this method's emission peaks were 0.15 to 0.9 eV too low.", "The 4f electrons of Nd are held in the core, so any band edge, level or trapping that they would bring is left out. No run was made at a negative charge, since the search stops where PBEsol shows no level of the defect's own for more electrons, so such a state isn't ruled out.", "These further numbers aren't settled. At a charge of +1 the search for a trapped electron found one that is bound by 0.37 eV, but only 24% of it lies on its leading atom. The distortion that traps the electron costs 0.43 eV, so that its light would peak at 0.64 eV.", "The charge +1 is stable by only 0.01 eV, which is within this method's error, so it may not be stable at all. Only the nearest neighbours are listed, so longer bonds may be left out."]}, "run_times": {"this_property": ["Our DFT code, r²SCAN single point, 2 runs (8 atoms): 10 s (4×4×4 k-mesh) and 19 s (200 k-points) on 4 vCPUs (AMD EPYC).", "Our DFT code, r²SCAN single point with band energies, 3 runs (8 atoms): from 12 s (5×5×5 k-mesh, bands at 4 k-points) to 32 s (128 k-points, bands at 97 k-points) on 4 vCPUs (AMD EPYC), summing to 59 s.", "Our DFT code, HSE06 single point with band energies (8 atoms, 75 k-points, bands at 2 k-points): 68 s on 16 vCPUs (AMD EPYC).", "Our DFT code, r²SCAN DFPT Γ-point phonons, permittivity and Born charges with their ground state (8 atoms, 128 k-points, 9×9×9 k-mesh for the density and further k-points of its own for the field's response): 1.9 min on 16 vCPUs (AMD EPYC).", "pydefect, finite-size charge corrections, 17 runs: 2 to 4 s each on 4 vCPUs (AMD EPYC), summing to 44 s.", "Its runs, timed or not, include those on the perfect crystal, and any on an element, but not those behind its hull of competing phases."]}}